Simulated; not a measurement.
{"material": "amorphous Ta₅₁Al₄₉ oxide", "family": "amorphous high-κ oxides", "design": {"base": "Ta", "second": "Al", "second_percent": 49, "third": null, "third_percent": 0, "fourth": null, "fourth_percent": 0, "nitrogen": 0}, "nominal_atomic_percent": {"Al": 16.28, "O": 66.78, "Ta": 16.94}, "method": "One cell of this glass, which learned potentials quenched from the melt and DFT then relaxed. One cell's values scatter about the glass's. Springs kept the hot anions from pairing. So fast a quench leaves more disorder than a real glass has, and the composition may really crystallise or unmix. VASP then calculated the cells in r²SCAN+rVV10 at one k-point, without spin. A cell counts as relaxed if no force is over 0.15 eV/Å. A learned potential proposes how the ions follow a strain or a field, and directions in which it slides are pinned. That can leave one cell's modulus a fifth too high. The moduli are Voigt's averages, an upper bound. Neighbours are counted within 1.32 times the cation's usual distance to its three nearest anions, and their means are over the cations. The mean bond length averages each kind of bond's median. The formation energy is from the elements' crystals and molecules, whose runs had their own cutoff and k-meshes, with no correction. The electrons' responses are plain r²SCAN's. The spectrum is of independent electrons on a finer mesh, with the empty bands raised by HSE06's shift. Tauc's line is fitted where α is 30,000 to 200,000 per cm, and no gap is given where it ends well below the cells' lowest transitions. The index is at 633 nm, from ε∞ in a finite field, with that spectrum's dispersion.", "check_against_measurements": {"summary": "Against measurements on dense films and bulk glasses of oxides and oxynitrides, this method's mean error, and its root-mean-square error in a change, were: density 1% low and 5% (45 cases); Young's modulus 18% low and 21% (29 cases); index 1% high and 3% (34 cases); dielectric constant κ 3% low and 37% (76 cases); Tauc gap 13% low and 23% (31 cases, and 1 with no value). Over amorphous materials of all sorts, they were 1% high and 2% for 50 bond lengths, and 1% high and 13% for 53 coordination numbers. No formation energy or thermal conductivity was compared.", "properties": {"density": {"bar": "met", "least_change_taken_as_resolved": "12%"}, "Young's modulus": {"bar": "missed, with an error in a change of 21% (23% among films), against a bar of 11% and 64% for predicting no change", "least_change_taken_as_resolved": "26%"}, "refractive index": {"bar": "missed, with an error in a change of 4.1% among films, against a bar of 3.5% and 19% for predicting no change", "least_change_taken_as_resolved": "7%"}, "dielectric constant κ": {"bar": "missed, with an error in a change of 37% (45% among films), against a bar of 15% and 90% for predicting no change", "least_change_taken_as_resolved": "57%"}, "Tauc gap": {"bar": "missed, with an error in a change of 23%, against a bar of 9% and 39% for predicting no change", "least_change_taken_as_resolved": "26%"}, "mean bond length": {"bar": "missed, with an error in a change of 2.7% among films, against a bar of 2% and 22% for predicting no change", "least_change_taken_as_resolved": "4%"}, "mean coordination number": {"bar": "missed, with an error in a change of 13% (15% among films), against a bar of 10% and 69% for predicting no change", "least_change_taken_as_resolved": "17%"}}}, "atoms_in_the_cell": {"Al": 16, "O": 69, "Ta": 18}, "density_g_per_cm3": 6.222, "youngs_modulus_gpa": 102.197, "mean_coordination": 5.088, "mean_bond_length_angstrom": 1.888, "formation_energy_ev_per_atom": -3.094, "static_dielectric_constant": 14.991, "refractive_index": 1.946, "tauc_gap_ev": 5.058, "bulk_modulus_gpa": 85.295, "shear_modulus_gpa": 39.297, "electronic_dielectric_constant": 3.667, "hse06_gap_between_levels_at_gamma_ev": 4.929, "failures": [], "structure_from_the_learned_potential": {"cubic_cell_side_angstrom": 10.885, "positions_angstrom": {"Al": [[5.863, 1.939, 4.203], [0.678, 0.887, 7.474], [5.848, 6.897, 1.142], [7.689, 10.603, 6.73], [7.041, 3.816, 1.312], [8.834, 0.767, 0.623], [0.971, 2.05, 10.446], [9.381, 2.326, 5.67], [6.817, 7.528, 9.617], [8.806, 0.449, 3.816], [6.222, 5.025, 3.7], [8.272, 9.031, 1.417], [3.643, 7.147, 10.589], [0.012, 3.921, 7.649], [3.094, 4.273, 3.769], [4.045, 3.105, 0.844]], "O": [[9.148, 9.918, 10.858], [1.606, 7.2, 1.699], [5.76, 2.986, 0.418], [2.276, 1.582, 7.168], [10.561, 2.239, 6.968], [10.436, 4.622, 2.347], [6.045, 4.978, 6.318], [2.571, 4.491, 5.537], [0.369, 7.493, 6.377], [9.387, 4.565, 8.432], [3.859, 4.499, 7.828], [7.169, 8.698, 3.081], [5.058, 2.409, 5.713], [2.591, 5.624, 10.86], [4.762, 0.572, 9.848], [3.237, 4.235, 1.977], [9.522, 2.201, 3.866], [6.487, 9.549, 5.921], [2.611, 6.757, 6.118], [3.064, 6.692, 8.887], [8.921, 7.637, 9.697], [1.683, 5.382, 3.486], [9.172, 8.638, 5.141], [4.954, 7.241, 6.486], [2.26, 0.137, 4.755], [6.443, 3.417, 8.667], [4.567, 0.652, 3.903], [10.751, 4.484, 5.921], [4.414, 10.795, 6.723], [1.037, 3.382, 0.835], [10.845, 0.301, 8.994], [6.338, 5.439, 1.968], [9.304, 7.774, 2.092], [7.022, 8.091, 0.509], [7.377, 6.133, 8.588], [10.369, 6.494, 4.215], [4.178, 7.335, 1.612], [10.416, 10.474, 3.9], [0.488, 10.232, 6.627], [3.31, 3.205, 10.142], [8.429, 2.637, 1.519], [8.529, 10.745, 2.1], [7.512, 6.034, 4.289], [8.716, 9.678, 7.828], [0.559, 8.373, 9.016], [6.019, 8.788, 8.654], [1.584, 8.36, 4.149], [7.655, 1.15, 10.323], [6.774, 0.809, 7.811], [3.349, 8.92, 10.561], [10.844, 5.718, 0.001], [8.073, 4.914, 0.165], [6.385, 3.32, 3.268], [3.617, 1.492, 1.517], [2.543, 10.066, 2.038], [8.717, 0.659, 5.674], [6.965, 0.581, 3.894], [4.326, 8.75, 3.862], [0.833, 1.612, 2.664], [1.123, 5.418, 7.953], [3.065, 8.934, 7.544], [8.216, 3.463, 6.247], [2.064, 0.656, 10.514], [10.356, 1.602, 0.427], [5.219, 10.191, 1.593], [4.556, 5.232, 4.26], [0.994, 3.219, 9.051], [2.977, 2.534, 4.08], [5.34, 6.651, 10.335]], "Ta": [[9.246, 5.775, 9.96], [3.589, 10.681, 0.215], [2.538, 4.616, 9.161], [9.928, 9.524, 9.177], [1.302, 5.257, 1.492], [8.755, 7.338, 3.828], [10.253, 2.814, 2.092], [6.241, 1.645, 9.353], [0.144, 9.257, 5.11], [5.719, 9.941, 3.331], [2.49, 0.996, 3.08], [2.79, 8.311, 2.686], [3.543, 1.246, 5.855], [7.36, 4.525, 7.523], [0.94, 5.837, 5.317], [5.069, 8.992, 7.093], [4.148, 5.492, 6.213], [1.807, 7.626, 7.789]]}}, "structure_relaxed_by_dft": {"cubic_cell_side_angstrom": 10.855, "positions_angstrom": {"Al": [[5.839, 1.932, 4.205], [0.671, 0.885, 7.48], [5.842, 6.872, 1.138], [7.652, 10.608, 6.698], [7.026, 3.808, 1.306], [8.745, 0.808, 0.644], [0.898, 1.955, 10.366], [9.372, 2.338, 5.636], [6.801, 7.532, 9.589], [8.784, 0.448, 3.807], [6.214, 5.005, 3.702], [8.251, 9.016, 1.415], [3.627, 7.098, 10.571], [0.004, 3.894, 7.61], [3.083, 4.263, 3.753], [4.03, 3.067, 0.824]], "O": [[9.079, 9.922, 10.83], [1.592, 7.17, 1.659], [5.752, 2.973, 0.405], [2.256, 1.605, 7.198], [10.513, 2.214, 6.965], [10.421, 4.624, 2.329], [6.054, 4.992, 6.241], [2.564, 4.464, 5.521], [0.357, 7.467, 6.366], [9.357, 4.563, 8.381], [3.861, 4.494, 7.79], [7.162, 8.651, 3.096], [5.032, 2.44, 5.7], [2.597, 5.564, 10.824], [4.802, 0.533, 9.864], [3.197, 4.189, 1.957], [9.504, 2.196, 3.843], [6.445, 9.567, 5.862], [2.612, 6.742, 6.095], [3.03, 6.652, 8.874], [8.903, 7.662, 9.654], [1.697, 5.39, 3.482], [9.141, 8.612, 5.145], [4.961, 7.234, 6.472], [2.225, 0.14, 4.788], [6.398, 3.46, 8.616], [4.542, 0.629, 3.938], [10.683, 4.403, 5.859], [4.385, 10.804, 6.731], [1.0, 3.351, 0.781], [10.842, 0.379, 9.046], [6.331, 5.416, 1.961], [9.311, 7.774, 2.075], [7.009, 8.071, 0.511], [7.365, 6.141, 8.562], [10.36, 6.47, 4.209], [4.17, 7.271, 1.618], [10.391, 10.44, 3.884], [0.462, 10.193, 6.669], [3.345, 3.171, 10.071], [8.39, 2.607, 1.5], [8.47, 10.718, 2.105], [7.519, 6.001, 4.271], [8.693, 9.726, 7.818], [0.56, 8.374, 8.992], [6.013, 8.803, 8.628], [1.571, 8.338, 4.139], [7.69, 1.222, 10.21], [6.722, 0.84, 7.758], [3.352, 8.866, 10.548], [10.838, 5.695, 10.804], [8.077, 4.901, 0.171], [6.361, 3.303, 3.251], [3.641, 1.471, 1.538], [2.523, 10.017, 2.051], [8.712, 0.663, 5.651], [6.946, 0.592, 3.899], [4.303, 8.701, 3.887], [0.845, 1.623, 2.667], [1.127, 5.374, 7.832], [3.065, 8.919, 7.528], [8.157, 3.411, 6.22], [2.089, 0.649, 10.51], [10.321, 1.538, 0.476], [5.2, 10.137, 1.632], [4.534, 5.238, 4.216], [0.974, 3.207, 9.025], [2.976, 2.524, 4.064], [5.332, 6.637, 10.299]], "Ta": [[9.224, 5.781, 9.912], [3.602, 10.628, 0.247], [2.525, 4.573, 9.124], [9.894, 9.528, 9.17], [1.308, 5.218, 1.491], [8.748, 7.32, 3.805], [10.238, 2.801, 2.069], [6.211, 1.683, 9.315], [0.145, 9.236, 5.119], [5.713, 9.894, 3.384], [2.488, 0.965, 3.084], [2.782, 8.25, 2.684], [3.505, 1.283, 5.858], [7.357, 4.536, 7.475], [0.931, 5.789, 5.339], [5.047, 8.991, 7.075], [4.157, 5.484, 6.184], [1.805, 7.606, 7.763]]}}, "run_times": ["melt and quench on the learned potential PET-MAD-S 1.6 (with VASP's single points, to correct its pressure), 5 runs (102 to 103 atoms): 3,236 to 5,761 s each on 4 vCPUs (AMD EPYC, Intel Xeon).", "r²SCAN+rVV10 relaxation in VASP, 6 runs (102 to 103 atoms): 278 to 1,707 s each on 16 vCPUs (AMD EPYC, Intel Xeon).", "r²SCAN response to a field in VASP, 4 runs (102 to 103 atoms): 1,417 to 2,252 s each on 16 vCPUs (AMD EPYC, Intel Xeon).", "r²SCAN response to a field in VASP (again, by damped steps, as the Born charges had missed their sum rule), 2 runs (102 atoms): 1,532 to 3,707 s each on 16 vCPUs (AMD EPYC, Intel Xeon).", "r²SCAN+rVV10 force constants in VASP, 4 runs (102 to 103 atoms): 587 to 762 s each on 16 vCPUs (AMD EPYC, Intel Xeon).", "r²SCAN+rVV10 elastic constants in VASP, 6 runs (102 to 103 atoms): 669 to 1,318 s each on 16 vCPUs (AMD EPYC, Intel Xeon).", "HSE06 levels in VASP, 4 runs (102 to 103 atoms): 152 to 222 s each on 16 vCPUs (AMD EPYC, Intel Xeon).", "r²SCAN optical spectrum in VASP, 4 runs (102 to 103 atoms): 532 to 954 s each on 16 vCPUs (AMD EPYC, Intel Xeon).", "melt and quench on the learned potential PET-MAD-S 1.6 (102 atoms): 5,480 s on 4 vCPUs (Intel Xeon)."]}